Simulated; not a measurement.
{"formula": "MgZn3Se4", "space_group": "I-42m", "property": "large polarons", "method": {"name": "r²SCAN, by Fröhlich's model and Feynman's solution of it, from the band masses, the Born charges and the vibrations at Γ", "program": "dft", "known_error": "In our tests on six simple semiconductors and halides, the electrons' coupling lay within 20% of the value that follows from measurements in five (listed by Devreese, arXiv:cond-mat/0004497) and was half of it in CuCl (whose measured phonon we took from memory), and holes, edges of d or f bands and compounds of Pb, Bi or Po weren't tested."}, "notes": ["Spin–orbit coupling is left out. Where an edge is made of the levels of Se, other than s levels, it can change that carrier's mass severalfold, and the other values change with the mass.", "Masses are in electron masses, at the polar phonons' energy from each band edge, and α is the Fröhlich coupling. The model leaves out short-range forces, which can trap a carrier whatever its α.", "The remaining notes are on the crystal's structure and ground state.", "The gap in r²SCAN is typically 20 to 30% too narrow, by our tests."], "structure": {"cell": {"a": 5.739, "c": 11.465}, "sites": [["Mg", "2a", 0, 0, 0], ["Zn", "2b", 0, 0, 0.5], ["Zn", "4d", 0, 0.5, 0.25], ["Se", "8i", 0.2422, 0.2422, 0.3718]], "relaxed_in": "r²SCAN", "starting_structure": "a calculated one from the Alexandria database"}, "values": {"electron_frohlich_coupling": 0.468, "electron_polaron_binding_meV": 15, "electron_polaron_mass_m_e": 0.17, "hole_frohlich_coupling": 1.07, "hole_polaron_binding_meV": 35, "hole_polaron_mass_m_e": 0.96, "mean_longitudinal_polar_phonon_meV": 33}, "ground_state": {"method": "r²SCAN", "program": "dft", "energy_above_hull_meV_per_atom": 11, "magnetic_order": "none"}, "notes_on_the_results": {"notes": ["ε∞ is 5.77 and ε₀ is 8.72, and 1/ε∞ − 1/ε₀, as a mean over directions, is 0.0587. The longitudinal polar modes that screen most lie between 28 and 39 meV.", "Electrons, at Γ: the conductivity mass is 0.15, and α uses ⟨√m⟩² = 0.15. Summed over the polar modes, α is 0.47, and with a mean phonon of 33 meV the length √(ħ/2mω) is 27.8 Å. The polaron is bound by 15.4 meV, and its mass is 0.17.", "Holes, at Γ: the conductivity mass is 0.79, and α uses ⟨√m⟩² = 0.79, over 3 bands. Summed over the polar modes, α is 1.07, and with a mean phonon of 33 meV the length √(ħ/2mω) is 12.1 Å. The polaron is bound by 35.4 meV, and its mass is 0.96. By direction and band, the masses run from about 0.14 to 3.8 or more, so one mass stands for them only roughly. The band is no ellipsoid, and by a rough estimate its warping could change the polaron's mass by a tenth to a fifth.", "Each band within 0.12 eV of an edge is calculated out to 0.4 Å⁻¹ from it, and interpolated smoothly between the calculated directions. The conductivity mass is from the carriers' mean squared speed in those bands, by Boltzmann's weights. Their kT is set to two fifths of the phonons' energy, so that a parabolic band's current would be carried at that energy.", "For the coupling and the range of masses, a band is taken as a parabola in each direction, which understates α and the polaron's mass where it flattens further out. Where it doesn't reach the phonons' energy, the parabola is fitted where it comes nearest to that, and is rough. In the coupling, a split-off band counts by its Boltzmann factor at 300 K, or is left out if it's over 0.04 eV away and flat in some direction. A polaron's mass is the conductivity mass times the factor that Feynman's whole solution gives for the ellipsoid that best fits its band."]}, "run_times": {"this_property": ["r²SCAN DFPT Γ-point phonons, permittivity and Born charges with their ground state (8 atoms, 75 k-points, 144-point k-mesh for the field's response in a reduced basis): 2.4 min on 16 vCPUs (AMD EPYC).", "r²SCAN single point with band energies, 2 runs (8 atoms, 75 k-points): 18 s (bands at 49 k-points) and 75 s (bands at 169 k-points) on 4 vCPUs.", "Together these used 45 vCPU-minutes."]}}